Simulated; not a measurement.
{"formula": "NaPd6InO8", "space_group": "Pm-3", "property": "band gap", "method": {"name": "HSE06, without phonons or spin–orbit coupling, but for the values that name the coupling", "program": "dft", "known_error": "We have no test on such crystals, and in our tests on nine compounds of Pd, Pt or Ir without moments, none an oxide, fluoride or chloride, HSE06 missed the measured gap by 0.3 eV on average, either way."}, "notes": ["HSE06's band edges were sought on its k-mesh, at points where the ground state's bands lie at or near their edges, and where its own levels pointed to a narrower gap. So a place that symmetry doesn't fix is usually taken from those bands, and is only rough.", "The change that spin–orbit coupling makes to the gap is from HSE06 made self-consistent with it.", "Coordinates of k are in the reciprocal axes of the conventional cell."], "caution": "The crystal's structure or ground state is in some doubt; see the notes after the results.", "structure": {"cell": {"a": 5.739}, "sites": [["Na", "1a", 0, 0, 0], ["Pd", "6f", 0.249, 0, 0.5], ["In", "1b", 0.5, 0.5, 0.5], ["O", "8i", 0.2635, 0.2635, 0.2635]], "relaxed_in": "r²SCAN", "starting_structure": "a calculated one, made by putting other elements into a structure from the Materials Project or the Crystallography Open Database and relaxing it with the learned potential PET-OMat"}, "values": {"band_gap_eV": 0.56, "gap_type": "indirect, but nearly direct", "valence_top_at": "near k = (0.4, 0, 0)", "conduction_bottom_at": "Γ", "least_direct_gap_eV": 0.57, "least_direct_gap_at": "Γ", "band_gap_with_spin_orbit_eV": 0.49, "gap_type_with_spin_orbit": "direct", "valence_top_with_spin_orbit_at": "Γ", "least_direct_gap_with_spin_orbit_eV": 0.49}, "ground_state": {"method": "r²SCAN", "program": "dft", "energy_above_hull_meV_per_atom": 17, "band_gap_eV": 0.0, "magnetic_order": "none"}, "notes_on_the_results": {"notes": ["The structure was relaxed as a metal's, since r²SCAN leaves it no gap.", "The remaining notes are on the crystal's structure and ground state.", "The ground state's bands, in r²SCAN, touch or overlap only slightly, and that functional can close a real gap."]}, "run_times": {"this_property": ["HSE06 single point with band energies, 2 runs (16 atoms, 5×5×5 k-mesh): 23 s (bands at 3 k-points) and 46 s (bands at 5 k-points) on 16 vCPUs (Intel Xeon).", "HSE06 single point (16 atoms, 5×5×5 k-mesh): 33 s on 16 vCPUs (Intel Xeon).", "r²SCAN+SOC single point with band energies (16 atoms, 128 k-points, with a search for the band edges over many further k-points): 29 s on 16 vCPUs (Intel Xeon).", "HSE06+SOC single point with band energies, 2 runs (16 atoms, 5×5×5 k-mesh): 1.9 min (bands at 2 k-points) and 2.7 min (bands at 3 k-points) on 32 vCPUs.", "Together these used 3.0 vCPU-hours."]}}